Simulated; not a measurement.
{"formula": "AgAsS2", "space_group": "C2/c", "property": "Bader charges", "method": {"name": "r²SCAN, with Bader's analysis of the density", "program": "our DFT code", "known_error": "In our tests on over 100 crystals, our DFT code's and VASP's mean charges of an element differed by 0.01 e in the median, and by about 0.3 e at most, in perchlorates, where our DFT code's match a calculation with all the electrons."}, "notes": ["Sites are numbered by element in the order of the structure's list, and are given only where an element's atoms differ by 0.05 e or more.", "A Bader charge is not an oxidation state: in a salt it's usually smaller, and in an alloy it also counts how the atoms share the space.", "Our own script averages the atoms' charges, and gives any maximum of the density on a bond between two like atoms of a non-metal or metalloid to those atoms.", "The remaining notes are on the crystal's structure and ground state.", "A crystal with this formula and space group has been made, but this one began from another, predicted structure, and needn't have the same arrangement of atoms.", "r²SCAN puts Cu's and Ag's filled d levels too high, so such a compound's gap is typically 0.6 to 1.1 eV too narrow, and can close."], "structure": {"cell": {"a": 12.725, "b": 4.518, "c": 12.698, "beta": 93.53}, "sites": [["Ag", "4a", 0, 0, 0], ["Ag", "4e", 0, 0.421, 0.25], ["As", "8f", 0.2309, 0.067, 0.8612], ["S", "8f", 0.1012, 0.36, 0.9116], ["S", "8f", 0.1548, 0.077, 0.198]], "relaxed_in": "r²SCAN", "starting_structure": "a calculated one from the Open Quantum Materials Database"}, "values": {"mean_charges_e": {"Ag": 0.43, "As": 0.87, "S": -0.65}, "charges_of_unlike_sites_e": {"S1": -0.68, "S2": -0.62}, "mean_basin_volumes_Å3": {"Ag": 21.7, "As": 20.5, "S": 24.5}}, "ground_state": {"method": "r²SCAN", "program": "our DFT code", "energy_above_hull_meV_per_atom": 0, "magnetic_order": "none"}, "run_times": {"this_property": ["Our DFT code, r²SCAN single point with Bader charges (16 atoms, 108 k-points): 11 s on 16 vCPUs (AMD EPYC)."]}}